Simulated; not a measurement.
{"formula": "Bi2O(PO4)", "space_group": "C2/c", "property": "lattice thermal conductivity", "of": {"temperature_K": 600}, "method": {"name": "the phonons' Boltzmann equation with three-phonon, four-phonon and isotope scattering, and wave-like tunnelling between branches, on forces from r²SCAN", "program": "The DFT code, phono3py 4.13 and FourPhonon 1.3, with our own scripts for the force constants", "known_error": "In our tests near 300 K, some in PBEsol, crystals that were too anharmonic for this method or had imaginary modes came out at 0.3 to 4 times the measured value."}, "notes": ["The crystal is taken as perfectly ordered, and any mixing of its elements on one kind of site, as in a solid solution, would usually lower the conductivity, and greatly if their masses differ widely.", "An element's sites are numbered in the order in which the structure lists them.", "Wavevectors q are in the reciprocal axes of the conventional cell.", "The vibrations are calculated without spin–orbit coupling, which can shift them with such heavy atoms.", "The remaining notes are on the crystal's structure and ground state.", "The gap in r²SCAN is typically 20 to 30% too narrow, by our tests.", "With spin–orbit coupling a gap in r²SCAN is usually too narrow, so it needn't be nearer the real one than the gap without."], "caution": "Some of these results are doubtful; see the notes after them.", "structure": {"cell": {"a": 12.427, "b": 7.152, "c": 13.335, "beta": 115.28}, "sites": [["Bi", "8f", 0.0637, 0.1996, 0.4799], ["Bi", "8f", 0.1363, 0.2012, 0.8351], ["P", "8f", 0.1688, 0.3095, 0.2866], ["O", "8f", 0.0602, 0.0946, 0.9569], ["O", "8f", 0.1019, 0.3069, 0.16], ["O", "8f", 0.1414, 0.1323, 0.3393], ["O", "8f", 0.1372, 0.4731, 0.3429], ["O", "8f", 0.1959, 0.1851, 0.685]], "relaxed_in": "r²SCAN", "starting_structure": "a calculated one from the Alexandria database"}, "values": {"conductivity_W_per_m_K": null}, "ground_state": {"method": "r²SCAN", "program": "dft", "energy_above_hull_meV_per_atom": 74, "magnetic_order": "none"}, "notes_on_the_results": {"notes": ["The conductivity isn't settled, since at 600 K the calculated widths of its phonons are on average 38.4% of their frequencies, counting none as over 100%, and we trust this perturbation theory only up to 8%. Without four-phonon scattering, whose calculated rates are unsure once they are so high, the mean width would be 8.8%. The fitted force constants give no imaginary phonon.", "The solution itself came to 0.80 W/(m K), as a mean over directions. That and the figures below may be far off, and count as no values. In our tests, crystals that were too anharmonic mostly came out at 0.4 to 0.9 times their measured conductivities, but CuI at 4 times. The force constants were fitted to the forces in 70 randomly displaced supercells, with Born charges found by perturbation theory with r²SCAN.", "By direction, the solution came to 0.81 W/(m K) along a, 0.73 along b and 0.93 along c, and its principal values are 0.72, 0.73 and 0.95. The lowest lies 14° from the normal to b and c.", "The heat capacity is 2.23 MJ/(m³ K). In displacements as large as classical thermal motion's, the cubic forces are 19% of the harmonic ones. The strongest bonds set that figure, which says little of a loosely held atom. Over all the modes, most of which carry little heat, the phonons' widths are on average 38.4% of their frequencies, and would be 8.8% without four-phonon scattering. Four-phonon collisions make 49% of the scattering of those that carry the heat.", "Half of the heat is carried by phonons below 246 cm⁻¹, and nine tenths below 540, in a spectrum that reaches 1105 and whose widest gap runs from 622 to 923. Half is carried by free paths of over 0.31 nm, in modes that hold 5.8% of the heat capacity. Half is carried by phonons that are faster than 1.7 km/s, and half by those that live longer than 0.18 ps. These medians follow whichever modes still carry the heat, so more scattering can raise them.", "By frequency, in steps of 100 cm⁻¹ from zero, the shares of the heat are 28, 6, 39, 1, 11, 10 and 4%, with 2% above 700. By branch, counted from the lowest at each wavevector, the first 6 carry 9, 7, 3, 3, 1 and 0%, and the other 90 together 76%.", "These are the 8 modes with the largest shares of the heat on this mesh of 210 wavevectors, each with its number of equivalent wavevectors, its frequency, speed and lifetime, and their joint share: branch 2 at q = (0, 1/7, 0), ×2, 11 cm⁻¹, 1.6 km/s, 7.5 ps, 2.3%; branch 1 at q = (1/5, 1/7, −1/3), ×4, 17 cm⁻¹, 2.2 km/s, 1.8 ps, 2.0%; branch 3 at q = (0, 0, 1/3), ×2, 22 cm⁻¹, 2.1 km/s, 2.1 ps, 1.3%; branch 50 at q = (1/5, 0, 0), ×2, 268 cm⁻¹, 8.2 km/s, 0.20 ps, 1.0%; branch 1 at q = (2/5, 1/7, −1/3), ×4, 20 cm⁻¹, 1.8 km/s, 1.4 ps, 0.8%; branch 2 at q = (1/5, 1/7, 0), ×4, 20 cm⁻¹, 2.5 km/s, 0.57 ps, 0.7%; branch 1 at q = (1/5, 2/7, −1/3), ×4, 21 cm⁻¹, 2.0 km/s, 0.94 ps, 0.7%; branch 2 at q = (0, 2/7, 0), ×2, 21 cm⁻¹, 1.6 km/s, 2.8 ps, 0.6%. The modes nearest Γ also stand for the longer waves that the mesh misses, so their shares, and those of the lowest frequencies, depend on the mesh. The four-phonon rates are sampled at random, so the lifetime and share of a mode that is scattered mostly that way can be far off.", "It would be 36% higher without four-phonon scattering, the same with one isotope of each element, and the same by relaxation times, which treat every collision as resisting the flow. Tunnelling between modes gives 87% of it, or 0.69 W/(m K), which is left out of the shares of the heat above. In grains of 100 nm, whose walls scatter every phonon, it is 0.80 W/(m K), or 100% as much. That includes 0.69 W/(m K) of tunnelling, which was calculated again with the walls' scattering added to the modes' widths. Of the heat in those grains, tunnelling aside, half is carried below 247 cm⁻¹ and nine tenths below 541, and the lowest three branches carry 19%. With tunnelling, the conductivity within such a grain is 0.81 W/(m K) along a, 0.73 along b and 0.93 along c. Tunnelling isn't calculated again for the mean values without four-phonon scattering and with one isotope of each element, but is held at 0.69 W/(m K).", "By the fitted force constants, the lowest optical mode at Γ is 20 cm⁻¹, moving the atoms mostly along b, with 68% of its kinetic energy on Bi (50% on Bi2 and 18% on Bi1) and 24% on O; and the lowest mode of the waves that double the cell, at q = (0, 0, 1/2), is 15 cm⁻¹, moving the atoms mostly along b, with 76% of its kinetic energy on Bi (43% on Bi2 and 32% on Bi1) and 18% on O. Under 40 cm⁻¹ the fit can be off by tens of cm⁻¹, and can hide a weak instability. A mode can be low because its atoms are heavy, so these shares needn't show which atom is held most loosely.", "At 600 K its phonons are strongly damped. Heat then also shifts their frequencies, which is left out, and can change the value by a third or more. The widths and the four-phonon share may be too high, and the conductivity too low, since the crystal has stiff bonds, with phonons up to 1105 cm⁻¹, and where such bonds swing, as in a molecular ion, this method can overstate four-phonon scattering.", "A separate calculation of its harmonic spectrum, by frozen waves, found no imaginary mode at its own wavevectors."]}, "run_times": {"this_property": ["Drawing of randomly displaced supercells: 3 s on 4 vCPUs (AMD EPYC).", "r²SCAN single point, 74 runs: from 12 s (96 atoms, 6 k-points) to 2.1 min (160 atoms, 6 k-points) on 16 vCPUs, summing to 67 min.", "r²SCAN DFPT permittivity and Born charges with their ground state (32 atoms, 32 k-points, further k-points of its own for the field's response): 2.3 min on 16 vCPUs (Intel Xeon).", "phono3py and FourPhonon, phonon Boltzmann transport with three-phonon scattering and randomly sampled four-phonon processes, after a fit of force constants to given forces (32 atoms, 210 three-phonon q-points): 18 min on 16 vCPUs (AMD EPYC).", "Together these used 23 vCPU-hours."]}}